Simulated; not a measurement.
{"formula": "ZnNiRhO4", "space_group": "Imma", "property": "magnetic ground state among collinear orders", "method": {"name": "r²SCAN+U (U = 2.4 eV on Ni)", "program": "dft", "known_error": "On oxides and halides with a U in our tests, it told rightly whether a magnet has a net moment or is an antiferromagnet in 158 of 184, missed measured ordered moments by 0.3 μB on average, and gave an order to 10 of 11 that really have none. Its competing phases and elements may have used one too. Put on one zero, their energies agreed within 0.13 meV per atom in nine of ten, but about one magnetic run in fifty ended in another state."}, "notes": ["The moments are spins alone, and a site's is that within a sphere whose radius is about 0.4 of its atom's shortest bond. That holds only a third to three quarters of a 4d or 5d ion's spin.", "A label such as O1 counts that element's sites, in the structure's order.", "The polarisation is averaged over about 0.1 eV."], "caution": "Some of these results are doubtful; see the notes after them.", "structure": {"cell": {"a": 5.84, "b": 6.009, "c": 8.473}, "sites": [["Zn", "4e", 0, 0.25, 0.638], ["Ni", "4c", 0.25, 0.25, 0.25], ["Rh", "4a", 0, 0, 0], ["O", "8h", 0, 0.0216, 0.2332], ["O", "8i", 0.2309, 0.25, 0.003]], "relaxed_in": "r²SCAN+U (U = 2.4 eV on Ni)", "starting_structure": "a calculated one from the Alexandria database"}, "values": {"magnetic_order": "ferrimagnetic", "kind_of_order_is_decided_in_this_method": true, "net_moment_μB_per_formula_unit": 1.0, "magnetisation_T": 0.16, "site_moments_μB": {"Ni": 1.56, "Rh": -0.4, "O1": -0.06}, "spin_polarisation_at_fermi_level_percent": 100, "whole_band_gap_of_the_insulating_spin_eV": 1.85, "list_of_orders": [{"order": "parallel spins on Ni with Rh opposed", "energy_meV_per_magnetic_atom": 0}, {"order": "spins opposed in all of the Ni–Ni pairs at 2.92 Å, all at 5.19 Å and none at 6.01 Å (no moment on Rh)", "energy_meV_per_magnetic_atom": 42}, {"order": "spins opposed in half of the Ni–Ni pairs at 2.92 Å, half at 5.19 Å and none at 6.01 Å", "energy_meV_per_magnetic_atom": 50}, {"order": "spins opposed in half of the Ni–Ni pairs at 2.92 Å, half at 5.19 Å and all at 6.01 Å", "energy_meV_per_magnetic_atom": 53}]}, "ground_state": {"method": "r²SCAN+U", "program": "dft", "energy_above_hull_meV_per_atom": 6}, "notes_on_the_results": {"notes": ["By their coarse meshes of k-points, the list's energies can be several meV off.", "This is the lowest state found from 13 collinear starts. The list's distances and energies, per Ni, are from rougher runs with fewer k-points, on the structure relaxed from parallel spins. With the two compared states relaxed and with the full k-points, the best other state whose large spins aren't parallel lies 42 meV per Ni higher. The list leaves out further states, from +65 up.", "The electrons with a U may settle in several states, and this is the lowest that a search found in this cell.", "It is a half-metal, with its gap in the minority spin.", "The crystal comes out as a metal with its U, which suits insulators: a U favours moments, and an order of charges or orbitals that would open a gap can be missed.", "The ground state leaves out spin–orbit coupling, which is strong on Rh, and can change or remove the moments, and with them the order and any gap."]}}